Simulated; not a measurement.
{"formula": "LuFe2O4", "space_group": "R-3m", "property": "relaxed structure and ground state", "method": {"name": "rev-vdW-DF2", "program": "VASP 6.6.1", "in_general": "The crystal is relaxed with density functional theory in VASP, a plane-wave PAW code, using rev-vdW-DF2, a nonlocal van der Waals functional, with spin. DFT starts from a learned potential's guess (PET-MAD or PET-OMat) where that lies near the starting structure, and from the starting structure too where the guess goes far. A few collinear magnetic orders are tried wherever a moment survives, and the relaxation keeps the starting symmetry unless such an order lowers it. All this is at 0 K, for perfectly ordered crystals, without zero-point energy, spin–orbit coupling or a Hubbard U. VASP gives the energies, forces and stresses, and our own optimiser moves the atoms and the cell, with the stress corrected for the finite cutoff.", "caveats": ["This functional's exchange is a GGA's, which makes a magnetic insulator's gap far too narrow, or closes it. In our test rev-vdW-DF2 gave NiCl₂ 1.0 eV, where HSE06 gave 4.2.", "The ground state's runs didn't search the filling of the open d or f shell, so a state of lower energy, perhaps with a gap, may have been missed."]}, "notes": ["This functional's exchange is a GGA's, which makes a magnetic insulator's gap far too narrow, or closes it. In our test rev-vdW-DF2 gave NiCl₂ 1.0 eV, where HSE06 gave 4.2."], "caution": "Some of these results are doubtful; see the notes after them.", "structure": {"cell": {"a": 3.409, "c": 25.155}, "sites": [["Lu", "3a", 0, 0, 0], ["Fe", "6c", 0, 0, 0.2129], ["O", "6c", 0, 0, 0.127], ["O", "6c", 0, 0, 0.2914]], "relaxed_in": "rev-vdW-DF2", "starting_structure": "a calculated one from the Materials Project", "before_relaxation": {"space_group": "R-3m", "cell": {"a": 3.471, "c": 25.368}, "sites": [["Lu", "3a", 0, 0, 0], ["Fe", "6c", 0, 0, 0.2143], ["O", "6c", 0, 0, 0.1284], ["O", "6c", 0, 0, 0.293]]}}, "values": {"volume_Å3_per_atom": 12.05, "density_g_per_cm3": 6.9, "formation_energy_eV_per_atom": -2.132, "band_gap_eV": 0.0, "magnetic_order": "antiferromagnetic", "net_spin_moment_μB_per_formula_unit": 0.0, "largest_atomic_spin_moment_μB": 3.33}, "notes_on_the_results": {"notes": ["Relaxed LuFe₂O₄: space group R-3m, 7 atoms in the primitive cell, 12.05 Å³ per atom, 6.90 g/cm³", "Neighbours: Lu has 6 O at 2.23 Å [LuO₆ octahedron, angles 81 to 99°]. Fe has 5 O (4 at 1.97 and 1 at 2.16 Å) [FeO₅ trigonal bipyramid]. O1 has 4 Fe (3 at 1.97 and 1 at 2.16 Å). O2 has 1 Fe at 1.97 Å and 3 Lu at 2.23 Å. The shortest Fe–Fe distance is 3.05 Å, Lu–Lu 3.41 Å and Lu–Fe 3.61 Å.", "Formation energy: −2.132 eV per atom, from hcp Lu (space group P6_3/mmc), ferromagnetic bcc Fe (space group Im-3m) and O₂ molecules.", "Magnetism: undecided, since the states that were compared may fill their orbitals differently. The results here are for the one that ends lowest, which is antiferromagnetic, with no net moment. Spins are opposed in 1/3 of the Fe–Fe pairs at 3.05 Å and in 2/3 at 3.41 Å. The spins form alternating (012) layers, 2.9 Å apart. The moments within atomic spheres, whose radii are about 0.4 of each atom's shortest bond and so grow with it, are Fe ±3.33, O1 ±0.14, O2 ±0.09 μB.", "This is the lowest state found from 15 collinear starts. On the structure relaxed from parallel spins, rougher runs with fewer k-points give the states these energies in meV per Fe, by the share of Fe–Fe pairs that are opposed: 1/3 at 3.06 Å, 2/3 at 4.61 Å and 2/3 at 6.32 Å, −129; 1/3 at 3.06 Å, 2/3 at 4.61 Å and 1/3 at 6.32 Å, −128; this order (1/3 at 3.06 Å, all at 4.61 Å and 1/3 at 6.32 Å), −127; 1/3 at 3.06 Å, all at 4.61 Å and 2/3 at 6.32 Å, −126; parallel, 0; all at 3.06 Å, all at 4.61 Å and all at 6.32 Å, +29. With each relaxed and with the full k-points, this state lies 158 meV per Fe below parallel spins. The order that is lowest in the list ends 6.4 meV per Fe above this one. The list leaves out further states, from −82 up.", "This order drops a symmetry axis through the Fe ions, whose partly filled d level can then take a filling of its orbitals that parallel spins may have missed. So its difference from parallel spins may not be a coupling of the spins and isn't counted as one, and the order is in doubt.", "This order strains the crystal by up to 0.9% and shifts atoms by up to 0.09 Å, which is averaged out in the structure above. Before that averaging, Fe has 5 O at 1.96 to 2.17 Å.", "Band gap (rev-vdW-DF2): none, as the valence and conduction bands overlap, by at least 0.15 eV. The density of states at the Fermi level, averaged over about 0.1 eV, is 0.22 per eV per atom."], "on_the_method": {"caveats": ["This order drops a symmetry axis through the Fe ions, whose partly filled d level can then take a filling of its orbitals that parallel spins may have missed. So its difference from parallel spins may not be a coupling of the spins and isn't counted as one, and the order is in doubt."]}}, "run_times": {"this_calculation": ["VASP, rev-vdW-DF2 single point, 19 runs: from 34 s (7 atoms, 200 k-points, light settings) to 9.8 min (14 atoms, 400 k-points, spin-polarised) on 16 vCPUs, summing to 44 min.", "VASP, rev-vdW-DF2 single point, 3 runs (28 atoms, spin-polarised): from 7.4 min (64 k-points, light settings) to 27 min (200 k-points) on 32 vCPUs (Intel Xeon), summing to 47 min.", "The learned potential PET-OMat, finite-difference Hessian to precondition DFT's relaxation, 3 runs: from 7 s (7 atoms) to 9 s (28 atoms) on 4 vCPUs (Intel Xeon), summing to 25 s.", "VASP, rev-vdW-DF2 relaxation, 2 runs (spin-polarised): 5.2 min (7 atoms, 338 k-points, 4 steps) and 27 min (14 atoms, 120 k-points, 6 steps) on 16 vCPUs (AMD EPYC).", "VASP, rev-vdW-DF2 relaxation (28 atoms, 60 k-points, spin-polarised, 6 steps): 46 min on 32 vCPUs (AMD EPYC).", "VASP, rev-vdW-DF2 single point with band energies (14 atoms, 400 k-points, bands at 846 k-points, spin-polarised): 93 min on 16 vCPUs (AMD EPYC).", "Together these used 95 vCPU-hours."]}}